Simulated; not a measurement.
{"formula": "KLi3PbO4", "space_group": "P-1", "property": "band gap", "method": {"name": "HSE06, without phonons or spin–orbit coupling, but for the values that name the coupling", "program": "dft", "known_error": "In our tests on 150 semiconductors to which it gave 1 to 4 eV, HSE06 missed the measured gap by 0.3 eV on average, and was up to about 1 eV too narrow in ionic ones."}, "notes": ["The change that spin–orbit coupling makes to the gap is from HSE06 made self-consistent with it.", "Coordinates of k are in the reciprocal axes of the conventional cell."], "values": {"band_gap_eV": 3.0, "gap_type": "indirect", "valence_top_at": "zone-boundary point k = (0.5, 0, 0.5)", "conduction_bottom_at": "Γ", "least_direct_gap_eV": 3.09, "least_direct_gap_at": "Γ", "band_gap_with_spin_orbit_eV": 3.01, "least_direct_gap_with_spin_orbit_eV": 3.1}, "structure": {"cell": {"a": 5.934, "b": 5.919, "c": 6.942, "alpha": 71.9, "beta": 73.08, "gamma": 88.25}, "sites": [["K", "2i", 0.011, 0.4888, 0.25], ["Li", "2i", 0.1279, 0.0514, 0.0927], ["Li", "2i", 0.1644, 0.0661, 0.5531], ["Li", "2i", 0.4607, 0.6834, 0.8452], ["Pb", "2i", 0.4936, 0.2435, 0.7037], ["O", "2i", 0.1719, 0.8807, 0.3657], ["O", "2i", 0.2328, 0.9397, 0.8327], ["O", "2i", 0.3281, 0.3446, 0.9702], ["O", "2i", 0.3615, 0.3622, 0.4353]], "relaxed_in": "r²SCAN", "starting_structure": "a measured one from the Crystallography Open Database"}, "ground_state": {"method": "r²SCAN", "program": "dft", "energy_above_hull_meV_per_atom": 0, "band_gap_eV": 2.09, "band_gap_with_spin_orbit_eV": 2.11, "magnetic_order": "none"}, "run_times": {"this_property": ["HSE06 single point with band energies, 2 runs (18 atoms): 8 s (18 k-points, bands at 2 k-points) and 27 s (48 k-points, bands at 5 k-points) on 16 vCPUs (AMD EPYC).", "HSE06+SOC single point with band energies (18 atoms, 18 k-points, bands at 2 k-points): 66 s on 16 vCPUs (AMD EPYC).", "Together these used 27 vCPU-minutes."]}}